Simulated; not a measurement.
{"fragment": "TiI4", "formula": "TiI4", "face": "γ-TiAl(110)", "about": "Part of a network of reactions for the thermal atomic layer deposition of TiAl on itself. The slab was cut from the crystal at rev-vdW-DF2's lattice (a = 2.808, c = 4.064 Å), and is 8.4 Å thick, with its lowest 57% of atoms held and Al outermost. Its indices are those of the usual four-atom cell, whose a is √2 times that one. In rev-vdW-DF2 it had the lowest surface energy, by only 1 to 3%, of 8 endings of 5 low-index faces that aren't polar, each in its smallest cell, at chemical potentials midway between those of the film's equilibria with its two neighbouring solids. In rev-vdW-DF2's tests of this slab with Cl, CO and an adatom, a finer k-mesh than the energies' moved an energy of adsorption by up to 0.02 eV (1.3%), a wider cell (where the site was the same) by 0.02 eV (1.4%), and more held layers by 0.09 eV (6.0%), where the percentages are of those energies' mean size. The film is taken to be this form of the crystal, though it may grow in another, or be amorphous. The clean slab has no moment in rev-vdW-DF2, but r²SCAN+rVV10 has a magnetic state that is 5 meV an atom lower, which isn't used.", "method": "Plane-wave PAW DFT. rev-vdW-DF2 made the structures and vibrations, from starts that learned potentials proposed, and r²SCAN+rVV10, optB88-vdW and RPBE are single points on those structures. optB88-vdW is close kin to rev-vdW-DF2, so their agreement shows little, and RPBE has no dispersion, so it binds large fragments too weakly. A star marks what is adsorbed. Each fragment is alone in its cell on a clean face, where a film that grows is crowded and rough. Energies are electronic, with no zero-point energy unless they say so. The slab is Al48Ti36, with its lowest 48 atoms held, in a cell of 1.37 nm² by 27.5 Å, with a dipole correction. Its k-mesh is 2×2 shifted for structures and 3×3 for energies, which are extrapolated from a Gaussian smearing of 0.2 eV. Each energy had a search for lower electronic states. rev-vdW-DF2's also tested for a magnet, and the other methods have spin only where it found one. Free molecules and solids were relaxed in rev-vdW-DF2 too, in cells and meshes of their own, and each method has one cutoff for them and the slab. Atoms count as bonded within 1.22 times the sum of their covalent radii plus 0.1 Å, and hollows of different stacking aren't told apart. Wavenumbers are with the slab held still, so by the reduced mass the stretch of a bond to one of its atoms is too low, by up to about half where that atom is much the lighter.", "search": "The learned potential PET-MAD relaxed 112 starts, which were made by bringing the free molecule down onto the face, so a form that lies behind a barrier isn't among them. It then tried 96 changes to the lowest. Another learned potential relaxed 144 more starts. DFT relaxed 5 of the proposed structures. Its metal stayed off the slab. ", "known_errors": ["Against 9 binding energies of H, O and small molecules on Ru, Rh and Ir, derived from measurements, the mean absolute error was 0.33 eV (29% of the mean size) in rev-vdW-DF2, 0.49 (43%) in r²SCAN+rVV10, 0.33 (29%) in optB88-vdW and 0.29 (25%) in RPBE. In rev-vdW-DF2, all of them were too strong. RPBE's error is mostly that of NH₃ and two alkanes, which it binds too weakly or not at all. In rev-vdW-DF2, 7 differences between them of over 0.2 eV (0.61 on average) were 25% off, and 100% had the right sign. So rev-vdW-DF2 missed our pass mark (0.2 eV and 25%, with differences under 50% off and 85% right in sign). Trends between faces are barely tested. No measured case had a halogen, a precursor or a large ligand, or was on Mo or a compound.", "In all 26 whole reactions that were checked against tabulated enthalpies (of metal halides, carbonyls and RuO₄), all four methods put the way from the gaseous precursor to the film too far uphill, by a mean 1.6 to 1.9 eV a molecule (47% to 57% of the mean size). Their spread doesn't show this error, and how it's shared among the steps is unknown.", "A random 75 early fragments were searched again, about three times as hard and from another seed. In rev-vdW-DF2 that found a state over 0.1 eV lower (3% of a mean formation energy) in 6 of them, by at most 0.8 eV. The larger ones among them had had about 50 to 65 starts on PET-MAD, where later ones have 112."], "adsorption_energy_eV": {"reaction": "TiI4(g) → TiI4*", "rev-vdW-DF2": -0.99, "r²SCAN+rVV10": -0.96, "optB88-vdW": -1.12, "RPBE": -0.17, "range": "0.95 eV, 117% of their mean size (0.16 eV without RPBE)", "signs": "agree"}, "formation_energy_eV": {"reaction": "Ti(solid) + 4 HI(g) → TiI4* + 2 H2(g)", "rev-vdW-DF2": -5.48, "r²SCAN+rVV10": -5.73, "optB88-vdW": -5.86, "RPBE": -4.54, "range": "1.32 eV, 24% of their mean size (0.38 eV without RPBE)", "signs": "agree"}, "desorption": {"about": "Whole, by detailed balance with an ideal gas, assuming that every collision sticks with no barrier, on 15 sites a nm². It may react sooner. The adsorbate's atoms vibrate harmonically on a rigid slab, with imaginary modes and those under 50 cm⁻¹ raised to that, which understates the entropy of what is loosely bound.", "°C": [200, 300, 400], "rev-vdW-DF2_zero_point_change_on_adsorbing_eV": 0.01, "free_energy_of_adsorption_at_10_Pa_eV": {"rev-vdW-DF2": [0.32, 0.58, 0.84], "r²SCAN+rVV10": [0.36, 0.62, 0.87], "optB88-vdW": [0.2, 0.46, 0.71]}, "log10_rate_constant_per_s": {"rev-vdW-DF2": [7.0, 8.6, 9.7], "r²SCAN+rVV10": [7.3, 8.9, 10.0], "optB88-vdW": [5.6, 7.5, 8.8], "range": [1.7, 1.4, 1.2]}, "unbound_at_this_structure_or_too_weakly_bound_for_a_rate_in": ["RPBE"]}, "in_rev-vdW-DF2": {"bonded": "I to 1 Al (×3)", "bonds_to_the_slab_Å": {"I3–Al(s)": [3.07], "I4–Al(s)": [2.99], "I5–Al(s)": [3.0]}, "own_bonds_Å": {"Ti1–I2": 2.56, "Ti1–I3": 2.63, "Ti1–I4": 2.64, "Ti1–I5": 2.65}, "bader_charge_e": -0.67, "bader_charges_e": {"Ti1": 1.45, "I2": -0.46, "I3": -0.55, "I4": -0.55, "I5": -0.56}, "work_function_eV": {"clean": 4.29, "with_it": 4.7}, "moment_of_the_cell_μB": 0.48, "largest_move_of_a_slab_atom_Å": 0.11, "wavenumbers_cm-1": "10 13 15 23 25 32 42 50 54 60 63 120 253 259 301", "poses_and_their_eV_above_it_on_the_structures_mesh": [["I to 1 Al (×3)", 0.0], ["Ti to 1 Al; I to 1 Al (×3)", 0.02]], "structure_Å": "Ti1 0.00 0.00 3.98; I2 0.05 0.04 6.54; I3 0.76 -2.34 3.03; I4 1.81 1.64 2.98; I5 -2.40 0.69 3.09; Al(s) 1.50 -1.88 0.09; Al(s) 1.51 0.95 0.08; Al(s) -2.46 0.93 0.10"}, "doubts": ["Some of these results are doubtful; see the notes after them."], "notes_on_the_results": {"doubts": ["It has a moment, but r²SCAN+rVV10 would make the whole slab a magnet. So that method ran without spin, and its energy includes rev-vdW-DF2's change with spin, of -0.06 eV.", "It has a moment in RPBE that differs from rev-vdW-DF2's by over 2 μB, so that energy may include the slab's own magnetism."]}, "run_times": ["a search for a fragment's poses with the learned potential PET-MAD (89 atoms): 401 s on 16 vCPUs (AMD EPYC).", "relaxations with a learned potential, and not DFT (89 atoms): 13 s on one shared H100.", "rev-vdW-DF2 relaxation of a slab, 7 runs (84 to 89 atoms): 24 to 642 s each on 16 vCPUs (AMD EPYC, Intel Xeon).", "rev-vdW-DF2 single point on a slab, with a search for lower electronic states, 5 runs (84 to 89 atoms): 22 to 765 s each on 16 vCPUs (AMD EPYC, Intel Xeon).", "r²SCAN+rVV10 single point on a slab, with a search for lower electronic states, 2 runs (84 to 89 atoms): 122 to 151 s each on 16 vCPUs (AMD EPYC).", "optB88-vdW single point on a slab, with a search for lower electronic states, 2 runs (84 to 89 atoms): 37 to 893 s each on 16 vCPUs (AMD EPYC, Intel Xeon).", "RPBE single point on a slab, with a search for lower electronic states, 2 runs (84 to 89 atoms): 27 to 891 s each on 16 vCPUs (AMD EPYC, Intel Xeon).", "rev-vdW-DF2 force constants of an adsorbate by finite differences in the DFT code (89 atoms): 2,175 s on 16 vCPUs (Intel Xeon)."]}